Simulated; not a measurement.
{"formula": "Mg3Nb2O8", "space_group": "Cmce", "property": "point defect", "of": {"defect": "Nb on Mg's site", "site": ["Mg", "4a", 0, 0, 0]}, "method": {"name": "HSE06 supercell at one k-point, with the atoms held where r²SCAN left them after a search in PBEsol, and corrected for its size, with a higher spin's energy counted from its closed shell's by a second code", "program": "VASP 6.6.1, with our DFT code for the band gap and the permittivities, our DFT code for the energy of a higher spin against its closed shell, and pydefect 0.10.1 for the correction", "known_error": "This sort of defect wasn't checked systematically, but donors' levels deeper than 0.1 eV were 0.3 eV from measured ones on average, and anion vacancies' 0.5 eV. None of those checks against measurement had a state whose energy was counted from its closed shell's by a second code, as one is here."}, "notes": ["Where Nb has a partly filled d or f shell, its levels are less sure, since its structures and spins come from semilocal functionals, and a hybrid too can misplace such a shell.", "The remaining notes are on the crystal's structure and ground state.", "In a wide-gap oxide of Ti, V, Nb, Ta, Mo or W, the gap in r²SCAN is typically 0 to 15% below the measured edge of absorption, by our tests."], "caution": "Some of these results are doubtful; see the notes after them.", "structure": {"cell": {"a": 6.124, "b": 11.861, "c": 8.574}, "sites": [["Mg", "4a", 0, 0, 0], ["Mg", "8e", 0.25, 0.1305, 0.25], ["Nb", "8f", 0, 0.1246, 0.6176], ["O", "8f", 0, 0.0012, 0.2423], ["O", "8f", 0, 0.2434, 0.2322], ["O", "16g", 0.2418, 0.1162, 0.4917]], "relaxed_in": "r²SCAN", "starting_structure": "a guess, made by putting other elements into another crystal's structure, and relaxing or resizing it with learned potentials"}, "values": {"host_band_gap_eV": 6.11, "stable_charges": [3, 2, 1, 0, -1, -2, -3], "transition_levels": [{"charges": "+3/+2", "above_valence_band_eV": 2.14, "below_conduction_band_eV": 3.97}, {"charges": "+2/+1", "above_valence_band_eV": 3.31, "below_conduction_band_eV": 2.8}, {"charges": "+1/0", "above_valence_band_eV": 4.5, "below_conduction_band_eV": 1.61}, {"charges": "0/-1", "above_valence_band_eV": 5.05, "below_conduction_band_eV": 1.06}, {"charges": "-1/-2", "above_valence_band_eV": 5.28, "below_conduction_band_eV": 0.83}, {"charges": "-2/-3", "above_valence_band_eV": 5.72, "below_conduction_band_eV": 0.39}]}, "ground_state": {"method": "r²SCAN", "program": "our DFT code", "energy_above_hull_meV_per_atom": 46, "magnetic_order": "none"}, "notes_on_the_results": {"notes": ["Charges from +3 to −3 were calculated, in a supercell of 78 atoms whose images lie 10.5 Å apart. There, at one mean-value k-point, away from Γ, VASP relaxed 33 defect structures with PBEsol, and then, with r²SCAN, the best at each charge that the defect held. A relaxation stops, often at its first step in the second functional, once it is predicted to gain under 4 meV more in the first or 8 meV in the second, and that gain is counted. One that runs out of steps may have up to 50 meV left. The size correction (after Kumagai and Oba) uses a static permittivity of 8.1 to 9.1 by axis. Of two sites it is on the one that is lowest at a charge of +3, by 0.06 eV in PBEsol. Its other charges were started only there, and on another site its levels may differ.", "VASP then ran HSE06 on seven of the defect's structures and on the perfect cell, with the atoms held. Those are the states that were stable in r²SCAN or might become so, with any other spin that lay lowest in PBEsol but that neither of the two could hold, and the hybrid hasn't tested any other charge. The valence-band top is the perfect cell's highest level, moved by r²SCAN's step from its k-point to the true top, and the gap of 6.1 eV is HSE06's by our DFT code.", "As the Fermi level rises through the gap, the defect's charge goes from +3 to +2, then +1, then 0, then −1, then −2, then −3. (+3/+2) lies 2.14 eV above the valence-band top and 3.97 eV below the conduction-band bottom. (+2/+1) lies 3.31 eV above the valence-band top and 2.80 eV below the conduction-band bottom. (+1/0) lies 4.50 eV above the valence-band top and 1.61 eV below the conduction-band bottom. (0/−1) lies 5.05 eV above the valence-band top and 1.06 eV below the conduction-band bottom. (−1/−2) lies 5.28 eV above the valence-band top and 0.83 eV below the conduction-band bottom. (−2/−3) lies 5.72 eV above the valence-band top and 0.39 eV below the conduction-band bottom.", "At a charge of +3, it has 6 O at 2.01 Å, where Mg had 6 O at 2.09 Å. At a charge of +2, with one unpaired electron and 88% of the atoms' spin on one Nb, it has 6 O at 2.05 to 2.09 Å, where Mg had 6 O at 2.09 Å. At a charge of +1, with two unpaired electrons and 86% of the atoms' spin on one Nb, it has 6 O at 2.11 to 2.16 Å, where Mg had 6 O at 2.09 Å. At a charge of 0, with three unpaired electrons and 73% of the atoms' spin on one Nb, it has 6 O at 2.16 Å, where Mg had 6 O at 2.09 Å. At a charge of −1, with two unpaired electrons and 65% of the atoms' spin on one Nb, it has 6 O at 2.08 to 2.29 Å, where Mg had 6 O at 2.09 Å, and lies 0.4 Å off the site.", "Where a closed shell's last filled and first empty orbitals lay close in energy and were at least partly localised, our DFT code relaxed it in r²SCAN both without spin and as a triplet. For the charge of −1, where they lay 0.89 eV apart, the triplet was then relaxed in VASP too, and there it lies 0.02 eV higher than the closed shell. So the spin at −1 is unsure in r²SCAN. Our DFT code then ran HSE06 on both spins, each held at its own structure in r²SCAN. The higher spin's energy is VASP's for the closed shell plus our DFT code's difference, and its atoms' spins are our DFT code's, by Hirshfeld's partition. In HSE06 the triplet at −1 is 0.03 eV lower than the closed shell, and takes its place. That is too near for HSE06 to settle the spin. No state with opposed spins and no net moment was sought.", "Each charge's spin was chosen at a k-point that splits degenerate levels, and in PBEsol unless another came close there or a triplet was run as above, so a higher one may be the true one. Only the nearest neighbours are listed, so longer bonds may be left out.", "The charge −1 is stable by only 0.12 eV, which is within this method's error, so it may not be stable at all. In the study in r²SCAN, the last electron at a charge of −2 and −3 is bound hardly more deeply, if at all, than one that traps itself in the perfect crystal, which gains 0.91 eV with its self-interaction avoided. So it may belong or pass to the host, and those charges may not be stable. In such a compound of Nb, HSE06's gap may be too wide as well as too narrow, and the levels' depths err with it."]}, "run_times": {"this_property": ["Our DFT code, r²SCAN single point (26 atoms, 45 k-points): 11 s on 4 vCPUs (Intel Xeon).", "Our DFT code, HSE06 single point with band energies (26 atoms, 3×3×3 k-mesh, bands at 4 k-points): 2.0 min on 16 vCPUs (Intel Xeon).", "Our DFT code, r²SCAN single point with band energies (26 atoms, 90 k-points, bands at 4 k-points): 23 s on 4 vCPUs (Intel Xeon).", "Our DFT code, r²SCAN DFPT Γ-point phonons, permittivity and Born charges with their ground state (26 atoms, 45 k-points, further k-points of its own for the field's response): 55 s on 16 vCPUs (AMD EPYC).", "pydefect, finite-size charge corrections, 44 runs: 2 to 3 s each on 4 vCPUs, summing to 95 s.", "Our DFT code, r²SCAN relaxation of a supercell's atoms, to compare its spins, 2 runs (78 atoms, 1 k-point): 2.2 min (3 steps) and 8.6 min (spin-polarised, 5 steps) on 4 vCPUs (Intel Xeon).", "Our DFT code, HSE06 single point of a supercell, to compare its spins, 2 runs (78 atoms, 1 k-point): 3.5 min (spin-polarised) and 6.1 min on 4 vCPUs (Intel Xeon).", "Its runs, timed or not, include those on the perfect crystal, and the semilocal search for the defect's structures."]}}